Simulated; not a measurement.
{"material": "amorphous Si₀.₈Be₀.₂O₁.₈ on Si", "family": "amorphous insulators on silicon, germanium and other cubic channels", "design": {"channel": "Si", "host": "Si", "guest": "Be", "share": 0.2, "nitrogen": 0}, "what": "one periodic stack of amorphous Si₀.₈Be₀.₂O₁.₈ and Si(001), with two interfaces", "formula": "Be9O97Si124", "method": "A stack is periodic, with two abrupt interfaces on Si(001), and has no native oxide, interlayer, hydrogen or fixed charge. The insulator has just enough extra anions to take the electrons of the faces' cut bonds. The insulator was melted and quenched between the faces by the learned potential PET-MAD, with every mass set to 25 u, under restraints that keep the channel whole, its back bonds free of anions, the anions apart and the film unpolarised. Then r²SCAN relaxed it for up to about eight steps at one k-point, with the channel's inner planes held, and lined up the two sides by the potentials at their atoms. The insulator's edges are medians over 6 cells of the glass alone, which PET-MAD quenched and r²SCAN relaxed. They are from PBE0 with 1/ε∞ of exact exchange, in one snapshot of PET-MAD's zero-point and 300 K vibrations. The channel's edges are HSE06's at r²SCAN's lattice, with the valence edge raised as spin–orbit coupling raises r²SCAN's. The code is our DFT code, but for the channel's lattice and spin–orbit shift and the glass's ε∞, which are VASP's.", "check_against_measurements": {"summary": "This method failed its check, against internal photoemission from one group on 12 channels and photoemission from seven groups on silicon. Between channels, a change in the insulator's conduction edge over the channel's valence edge was 0.68 eV off (root mean square), where 0.5 was allowed and predicting no change gives 0.70. A change of insulator was 0.69 eV off for electrons, against 0.64, and 0.87 for holes, against 0.92. Without silica, both were about twice as far off as predicting no change. Against internal photoemission, the conduction edges of insulators other than silica lay 0.5 eV too low on silicon, on average, and 0.5 eV too high on germanium. Barriers for holes were 0.7 eV too high on average, and Al₂O₃'s and HfO₂'s on silicon 0.9 to 2.3 eV too high. Nine of the alloy channels weren't compared, SiGe among them. The channel's gap, which the barrier for electrons subtracts, is unchecked, as are the density, the permittivity and the bonds.", "properties": {}}, "caveats": ["The potential feels no long-range field, and it sets where the ions near the interface end up, and so the interface's dipole. Melting eight pairs again in r²SCAN moved their mean barriers by up to 0.7 eV, and the standard errors leave that out.", "A stack has a gap if r²SCAN gives it over 0.3 eV at its one k-point. The others are averaged in, and the mean is unsound if they are the majority.", "By our own rule, a cell is partly crystallised if its cations' strongest Bragg peak is over half a perfect crystal's. Glassy ones have 0.15 to 0.4 of it, and some lie between.", "The hybrid's gaps of these glasses can miss those of real films by about 2 eV either way. Silica's is 9.9 eV against a measured 8.9 (Afanas'ev and Stesmans, 2000)."], "against_photoemission": "This very pair wasn't compared. In the check's SiO₂ on Si, the insulator's conduction edge over the channel's valence edge is 0.11 eV below the median of 3 series of measurements (whose values span 0.2 eV), and the barrier for holes is 1.13 eV above the median of 5 series of measurements (whose values span 0.5 eV). This design may miss by another amount.", "this_stack": {"electron_barrier_ev": 2.794, "hole_barrier_ev": 5.382, "r2scan_gap_at_one_k_point_ev": 0.499}, "mean_of_all_stacks": {"electron_barrier_ev": 3.11, "hole_barrier_ev": 5.065, "percent_with_a_gap": 80.0}, "partly_crystallised": false, "strongest_bragg_peak_of_the_cations": 0.21, "mean_atom_of_the_channel_faces": {"bonds_to_insulator_anions": 1.938, "bonds_to_insulator_cations": 0.0, "bonds_along_the_face": 0.125, "share_with_under_four_bonds": 0.062}, "largest_force_left_ev_angstrom": 0.04, "quench_ps": 13.8, "structure_from_learned_potential": {"lattice_angstrom": [[10.88, 0.0, 0.0], [0.0, 10.88, 0.0], [0.0, 0.0, 32.539]], "sites_fractional": [["Si", 0.9939, 0.0121, 0.4279], ["Si", 0.2635, 0.2698, 0.4015], ["Si", 0.0411, 0.5285, 0.4148], ["Si", 0.226, 0.7579, 0.4151], ["Si", 0.5146, 0.005, 0.4205], ["Si", 0.7088, 0.2302, 0.4234], ["Si", 0.4727, 0.4738, 0.4114], ["Si", 0.8008, 0.8011, 0.4089], ["Si", 0.1255, 0.3902, 0.3671], ["Si", 0.3802, 0.1129, 0.3742], ["Si", 0.1167, 0.8977, 0.3771], ["Si", 0.3754, 0.6391, 0.3775], ["Si", 0.6266, 0.3735, 0.3758], ["Si", 0.8751, 0.1401, 0.3836], ["Si", 0.6294, 0.8796, 0.376], ["Si", 0.8811, 0.6262, 0.3785], ["Si", 0.9954, 0.2514, 0.3349], ["Si", 0.2496, 0.9997, 0.3331], ["Si", 0.0018, 0.7576, 0.3354], ["Si", 0.2596, 0.5138, 0.3315], ["Si", 0.5022, 0.2478, 0.3338], ["Si", 0.7592, 0.0095, 0.3363], ["Si", 0.5051, 0.7519, 0.3347], ["Si", 0.7521, 0.5024, 0.3359], ["Si", 0.125, 0.125, 0.2926], ["Si", 0.375, 0.375, 0.2926], ["Si", 0.125, 0.625, 0.2926], ["Si", 0.375, 0.875, 0.2926], ["Si", 0.625, 0.125, 0.2926], ["Si", 0.875, 0.375, 0.2926], ["Si", 0.625, 0.625, 0.2926], ["Si", 0.875, 0.875, 0.2926], ["Si", 0.0, 0.0, 0.2508], ["Si", 0.25, 0.25, 0.2508], ["Si", 0.0, 0.5, 0.2508], ["Si", 0.25, 0.75, 0.2508], ["Si", 0.5, 0.0, 0.2508], ["Si", 0.75, 0.25, 0.2508], ["Si", 0.5, 0.5, 0.2508], ["Si", 0.75, 0.75, 0.2508], ["Si", 0.125, 0.375, 0.209], ["Si", 0.375, 0.125, 0.209], ["Si", 0.125, 0.875, 0.209], ["Si", 0.375, 0.625, 0.209], ["Si", 0.625, 0.375, 0.209], ["Si", 0.875, 0.125, 0.209], ["Si", 0.625, 0.875, 0.209], ["Si", 0.875, 0.625, 0.209], ["Si", 0.0, 0.25, 0.1672], ["Si", 0.25, 0.0, 0.1672], ["Si", 0.0, 0.75, 0.1672], ["Si", 0.25, 0.5, 0.1672], ["Si", 0.5, 0.25, 0.1672], ["Si", 0.75, 0.0, 0.1672], ["Si", 0.5, 0.75, 0.1672], ["Si", 0.75, 0.5, 0.1672], ["Si", 0.125, 0.125, 0.1254], ["Si", 0.375, 0.375, 0.1254], ["Si", 0.125, 0.625, 0.1254], ["Si", 0.375, 0.875, 0.1254], ["Si", 0.625, 0.125, 0.1254], ["Si", 0.875, 0.375, 0.1254], ["Si", 0.625, 0.625, 0.1254], ["Si", 0.875, 0.875, 0.1254], ["Si", 0.9989, 0.9972, 0.0867], ["Si", 0.2591, 0.2479, 0.0827], ["Si", 0.0008, 0.4926, 0.0818], ["Si", 0.2564, 0.7471, 0.0841], ["Si", 0.5062, 0.9913, 0.0798], ["Si", 0.7518, 0.2524, 0.0838], ["Si", 0.5001, 0.4987, 0.0822], ["Si", 0.7533, 0.7446, 0.0802], ["Si", 0.1375, 0.3738, 0.0401], ["Si", 0.3816, 0.1215, 0.0384], ["Si", 0.122, 0.8721, 0.0466], ["Si", 0.3882, 0.6358, 0.0405], ["Si", 0.6331, 0.3778, 0.0412], ["Si", 0.8864, 0.1284, 0.0455], ["Si", 0.6383, 0.8689, 0.0333], ["Si", 0.8658, 0.6034, 0.0376], ["Si", 0.046, 0.2068, 0.0037], ["Si", 0.1952, 0.0373, 0.0064], ["Si", 0.0232, 0.7194, 0.0052], ["Si", 0.243, 0.53, 0.0002], ["Si", 0.5469, 0.2227, 0.9984], ["Si", 0.7665, 0.0259, 0.9966], ["Si", 0.5242, 0.743, 0.9829], ["Si", 0.7139, 0.5248, 0.9787], ["O", 0.4018, 0.0082, 0.802], ["Si", 0.3976, 0.5467, 0.4925], ["O", 0.7955, 0.835, 0.9079], ["O", 0.4184, 0.6929, 0.4856], ["Si", 0.2323, 0.4064, 0.9199], ["O", 0.1136, 0.3575, 0.6183], ["Si", 0.7095, 0.7178, 0.9144], ["Si", 0.3311, 0.7988, 0.5764], ["Si", 0.4929, 0.3892, 0.5644], ["O", 0.9488, 0.7548, 0.5654], ["O", 0.434, 0.4314, 0.7573], ["O", 0.5898, 0.8909, 0.7703], ["O", 0.7187, 0.2795, 0.4698], ["O", 0.1994, 0.7353, 0.5663], ["Si", 0.2879, 0.5954, 0.857], ["O", 0.8394, 0.5877, 0.6736], ["Be", 0.4062, 0.559, 0.6113], ["O", 0.3292, 0.885, 0.8955], ["O", 0.6556, 0.1237, 0.9853], ["Be", 0.0064, 0.0966, 0.6951], ["O", 0.1868, 0.0794, 0.8422], ["O", 0.2566, 0.499, 0.4834], ["O", 0.7628, 0.4439, 0.8004], ["O", 0.2744, 0.1274, 0.5064], ["Si", 0.4044, 0.1757, 0.6874], ["O", 0.0235, 0.8733, 0.896], ["Si", 0.3373, 0.9285, 0.9419], ["Si", 0.6488, 0.4198, 0.8311], ["Si", 0.4479, 0.5576, 0.7838], ["O", 0.5012, 0.1921, 0.7343], ["O", 0.5075, 0.8154, 0.8397], ["Si", 0.7598, 0.7069, 0.6656], ["Si", 0.8162, 0.1173, 0.5784], ["O", 0.6765, 0.1038, 0.6899], ["Si", 0.0899, 0.9992, 0.8126], ["Si", 0.6512, 0.2338, 0.5137], ["O", 0.4514, 0.1889, 0.8767], ["O", 0.2057, 0.9707, 0.9607], ["O", 0.3148, 0.2746, 0.7089], ["O", 0.2548, 0.8333, 0.4577], ["O", 0.6724, 0.4339, 0.8788], ["O", 0.6262, 0.3521, 0.5432], ["O", 0.7094, 0.3164, 0.7338], ["Si", 0.8236, 0.3714, 0.7622], ["O", 0.8521, 0.9723, 0.5803], ["O", 0.3206, 0.8991, 0.6136], ["Si", 0.7487, 0.3376, 0.9087], ["O", 0.0945, 0.8551, 0.8203], ["O", 0.1275, 0.648, 0.4231], ["O", 0.1334, 0.629, 0.9897], ["Si", 0.1179, 0.4557, 0.4984], ["O", 0.4157, 0.057, 0.9426], ["Si", 0.1547, 0.1797, 0.4856], ["Be", 0.5906, 0.7195, 0.5965], ["O", 0.6997, 0.7743, 0.5736], ["O", 0.2812, 0.4585, 0.8751], ["Si", 0.3886, 0.2936, 0.7527], ["O", 0.3681, 0.8726, 0.5341], ["O", 0.4915, 0.2746, 0.9549], ["Be", 0.5521, 0.7443, 0.6803], ["O", 0.5803, 0.5944, 0.9863], ["O", 0.0539, 0.5907, 0.6103], ["O", 0.0472, 0.0722, 0.4709], ["Si", 0.8835, 0.1114, 0.7715], ["O", 0.7322, 0.1013, 0.7677], ["O", 0.0483, 0.1569, 0.6592], ["O", 0.3991, 0.2769, 0.5602], ["O", 0.0798, 0.5068, 0.6814], ["O", 0.9479, 0.0444, 0.81], ["O", 0.8632, 0.9957, 0.9582], ["Si", 0.6403, 0.7537, 0.7594], ["O", 0.7627, 0.1504, 0.5337], ["O", 0.3208, 0.5908, 0.8065], ["O", 0.9642, 0.7822, 0.9653], ["O", 0.5179, 0.6602, 0.7562], ["O", 0.7047, 0.1457, 0.6107], ["O", 0.5054, 0.4618, 0.6071], ["Si", 0.1443, 0.4971, 0.6354], ["O", 0.4141, 0.6562, 0.8763], ["O", 0.071, 0.5567, 0.5316], ["O", 0.9946, 0.2301, 0.9589], ["O", 0.9271, 0.6981, 0.8475], ["Be", 0.4138, 0.7996, 0.876], ["O", 0.6201, 0.109, 0.4258], ["O", 0.9284, 0.208, 0.5918], ["Si", 0.0489, 0.7703, 0.8591], ["O", 0.5981, 0.2808, 0.822], ["O", 0.9045, 0.3564, 0.6584], ["O", 0.3499, 0.0414, 0.6806], ["Si", 0.9345, 0.4778, 0.6863], ["O", 0.3974, 0.8261, 0.9727], ["Si", 0.4049, 0.1946, 0.9243], ["Si", 0.5297, 0.94, 0.8134], ["Be", 0.797, 0.6943, 0.8328], ["Be", 0.9923, 0.3285, 0.9258], ["O", 0.7738, 0.6129, 0.9421], ["Si", 0.6602, 0.1767, 0.7326], ["Si", 0.832, 0.8252, 0.5878], ["O", 0.6242, 0.6868, 0.6435], ["O", 0.6096, 0.0404, 0.8387], ["Si", 0.6103, 0.1089, 0.6449], ["O", 0.2823, 0.5389, 0.6313], ["O", 0.5821, 0.7649, 0.9348], ["O", 0.89, 0.895, 0.4344], ["O", 0.3712, 0.3652, 0.4128], ["O", 0.6804, 0.7564, 0.7088], ["O", 0.1753, 0.0375, 0.7714], ["O", 0.1091, 0.3085, 0.5086], ["Si", 0.2809, 0.0925, 0.8032], ["O", 0.0906, 0.425, 0.9236], ["O", 0.4985, 0.4951, 0.4596], ["Si", 0.9994, 0.2688, 0.6311], ["O", 0.7223, 0.3894, 0.9554], ["O", 0.1798, 0.2257, 0.4387], ["O", 0.4418, 0.7023, 0.5909], ["O", 0.5413, 0.98, 0.6354], ["O", 0.3219, 0.2331, 0.791], ["O", 0.4356, 0.5048, 0.5368], ["O", 0.5259, 0.1625, 0.5043], ["O", 0.685, 0.2046, 0.8956], ["Si", 0.9175, 0.8786, 0.9318], ["Si", 0.0674, 0.6623, 0.5677], ["O", 0.8359, 0.8057, 0.6392], ["O", 0.4728, 0.9249, 0.4604], ["Si", 0.5894, 0.175, 0.8593], ["O", 0.7447, 0.7097, 0.7889], ["O", 0.8866, 0.334, 0.8959], ["O", 0.5463, 0.5312, 0.8215], ["O", 0.1674, 0.6773, 0.8656], ["O", 0.4355, 0.8118, 0.681], ["O", 0.6842, 0.6743, 0.8667], ["Be", 0.3976, 0.1835, 0.5249], ["Si", 0.3791, 0.8358, 0.4862], ["O", 0.9094, 0.2579, 0.7761], ["Si", 0.4082, 0.9273, 0.6526], ["O", 0.2732, 0.2613, 0.9226], ["O", 0.9049, 0.4605, 0.7346], ["O", 0.0215, 0.4683, 0.4594], ["Be", 0.5465, 0.6658, 0.8528], ["O", 0.4997, 0.2111, 0.6521], ["O", 0.3022, 0.4811, 0.9571], ["O", 0.9373, 0.0559, 0.7297]]}, "structure_after_r2scan": {"lattice_angstrom": [[10.88, 0.0, 0.0], [0.0, 10.88, 0.0], [0.0, 0.0, 32.539]], "sites_fractional": [["Si", 0.9901, 0.0083, 0.4274], ["Si", 0.2619, 0.2675, 0.4034], ["Si", 0.039, 0.5274, 0.4151], ["Si", 0.2218, 0.7542, 0.4153], ["Si", 0.5141, 0.0014, 0.4214], ["Si", 0.7045, 0.2274, 0.4241], ["Si", 0.4669, 0.4702, 0.4136], ["Si", 0.8012, 0.8001, 0.4078], ["Si", 0.1263, 0.3885, 0.3681], ["Si", 0.378, 0.1111, 0.376], ["Si", 0.1155, 0.8955, 0.3772], ["Si", 0.373, 0.636, 0.3786], ["Si", 0.6215, 0.3718, 0.3772], ["Si", 0.8727, 0.1403, 0.3846], ["Si", 0.6274, 0.8784, 0.3759], ["Si", 0.8791, 0.6223, 0.3786], ["Si", 0.9953, 0.2509, 0.3352], ["Si", 0.2493, 0.9991, 0.3334], ["Si", 0.0005, 0.7565, 0.3352], ["Si", 0.2583, 0.5122, 0.3318], ["Si", 0.4993, 0.2455, 0.3343], ["Si", 0.7588, 0.0094, 0.3363], ["Si", 0.5028, 0.7494, 0.3349], ["Si", 0.7487, 0.4992, 0.3359], ["Si", 0.125, 0.125, 0.2926], ["Si", 0.375, 0.375, 0.2926], ["Si", 0.125, 0.625, 0.2926], ["Si", 0.375, 0.875, 0.2926], ["Si", 0.625, 0.125, 0.2926], ["Si", 0.875, 0.375, 0.2926], ["Si", 0.625, 0.625, 0.2926], ["Si", 0.875, 0.875, 0.2926], ["Si", 0.0, 0.0, 0.2508], ["Si", 0.25, 0.25, 0.2508], ["Si", 0.0, 0.5, 0.2508], ["Si", 0.25, 0.75, 0.2508], ["Si", 0.5, 0.0, 0.2508], ["Si", 0.75, 0.25, 0.2508], ["Si", 0.5, 0.5, 0.2508], ["Si", 0.75, 0.75, 0.2508], ["Si", 0.125, 0.375, 0.209], ["Si", 0.375, 0.125, 0.209], ["Si", 0.125, 0.875, 0.209], ["Si", 0.375, 0.625, 0.209], ["Si", 0.625, 0.375, 0.209], ["Si", 0.875, 0.125, 0.209], ["Si", 0.625, 0.875, 0.209], ["Si", 0.875, 0.625, 0.209], ["Si", 0.0, 0.25, 0.1672], ["Si", 0.25, 0.0, 0.1672], ["Si", 0.0, 0.75, 0.1672], ["Si", 0.25, 0.5, 0.1672], ["Si", 0.5, 0.25, 0.1672], ["Si", 0.75, 0.0, 0.1672], ["Si", 0.5, 0.75, 0.1672], ["Si", 0.75, 0.5, 0.1672], ["Si", 0.125, 0.125, 0.1254], ["Si", 0.375, 0.375, 0.1254], ["Si", 0.125, 0.625, 0.1254], ["Si", 0.375, 0.875, 0.1254], ["Si", 0.625, 0.125, 0.1254], ["Si", 0.875, 0.375, 0.1254], ["Si", 0.625, 0.625, 0.1254], ["Si", 0.875, 0.875, 0.1254], ["Si", 0.9968, 0.9979, 0.0871], ["Si", 0.2581, 0.2488, 0.083], ["Si", 0.0012, 0.4905, 0.0819], ["Si", 0.2548, 0.7486, 0.0839], ["Si", 0.5069, 0.9905, 0.0803], ["Si", 0.755, 0.2504, 0.0848], ["Si", 0.4949, 0.5056, 0.0827], ["Si", 0.7523, 0.7437, 0.08], ["Si", 0.1344, 0.3715, 0.04], ["Si", 0.3764, 0.1172, 0.0399], ["Si", 0.1168, 0.8705, 0.0473], ["Si", 0.3828, 0.6357, 0.0387], ["Si", 0.6096, 0.3587, 0.0476], ["Si", 0.8844, 0.1278, 0.0454], ["Si", 0.6366, 0.8684, 0.0338], ["Si", 0.8631, 0.598, 0.0385], ["Si", 0.0433, 0.2056, 0.0045], ["Si", 0.1899, 0.0366, 0.0085], ["Si", 0.0159, 0.7198, 0.0066], ["Si", 0.234, 0.529, 0.0012], ["Si", 0.5361, 0.2158, 0.9991], ["Si", 0.7595, 0.0249, 0.9992], ["Si", 0.5162, 0.738, 0.9885], ["Si", 0.7283, 0.532, 0.9788], ["O", 0.3848, 0.0092, 0.8031], ["Si", 0.3871, 0.5432, 0.494], ["O", 0.7757, 0.8379, 0.9115], ["O", 0.4058, 0.6905, 0.4908], ["Si", 0.2206, 0.4078, 0.9211], ["O", 0.0944, 0.3594, 0.6175], ["Si", 0.6951, 0.7157, 0.9154], ["Si", 0.3167, 0.798, 0.5756], ["Si", 0.4826, 0.383, 0.5659], ["O", 0.9335, 0.752, 0.5646], ["O", 0.4239, 0.4285, 0.7588], ["O", 0.5713, 0.8919, 0.7703], ["O", 0.7102, 0.2818, 0.4705], ["O", 0.1846, 0.7349, 0.5657], ["Si", 0.2709, 0.5945, 0.8572], ["O", 0.8183, 0.5796, 0.6748], ["Be", 0.3893, 0.5544, 0.61], ["O", 0.3177, 0.8862, 0.8982], ["O", 0.6495, 0.1237, 0.9869], ["Be", 0.0033, 0.1006, 0.6968], ["O", 0.169, 0.0818, 0.8419], ["O", 0.2466, 0.4952, 0.4846], ["O", 0.7469, 0.4498, 0.8013], ["O", 0.2657, 0.1263, 0.5078], ["Si", 0.3879, 0.1742, 0.6867], ["O", 0.0062, 0.8699, 0.8973], ["Si", 0.3321, 0.9306, 0.9444], ["Si", 0.6362, 0.4226, 0.8332], ["Si", 0.4333, 0.5556, 0.7849], ["O", 0.4872, 0.1908, 0.7343], ["O", 0.4912, 0.818, 0.8404], ["Si", 0.7415, 0.6998, 0.6653], ["Si", 0.8013, 0.1125, 0.5787], ["O", 0.6618, 0.106, 0.6892], ["Si", 0.0732, 0.9991, 0.8127], ["Si", 0.6424, 0.2338, 0.5136], ["O", 0.4394, 0.1936, 0.878], ["O", 0.1997, 0.9739, 0.9624], ["O", 0.301, 0.2739, 0.709], ["O", 0.2508, 0.8319, 0.4577], ["O", 0.6625, 0.4356, 0.881], ["O", 0.6167, 0.3494, 0.5447], ["O", 0.6941, 0.3167, 0.7351], ["Si", 0.807, 0.3727, 0.7638], ["O", 0.8328, 0.9667, 0.5815], ["O", 0.3049, 0.895, 0.614], ["Si", 0.7379, 0.3383, 0.9112], ["O", 0.0803, 0.8558, 0.8217], ["O", 0.124, 0.6461, 0.4264], ["O", 0.1271, 0.6313, 0.9907], ["Si", 0.1073, 0.4513, 0.4984], ["O", 0.4089, 0.0604, 0.9435], ["Si", 0.1466, 0.1767, 0.4859], ["Be", 0.5736, 0.7112, 0.5957], ["O", 0.6838, 0.7659, 0.5736], ["O", 0.2667, 0.4581, 0.8758], ["Si", 0.3756, 0.2923, 0.7525], ["O", 0.3569, 0.8754, 0.5346], ["O", 0.4835, 0.2761, 0.9566], ["Be", 0.5348, 0.7418, 0.6798], ["O", 0.6006, 0.5936, 0.9941], ["O", 0.0387, 0.5939, 0.6102], ["O", 0.0418, 0.0669, 0.4712], ["Si", 0.866, 0.1137, 0.7722], ["O", 0.7154, 0.0995, 0.7674], ["O", 0.0469, 0.1597, 0.6606], ["O", 0.3938, 0.2661, 0.5639], ["O", 0.0618, 0.5068, 0.6808], ["O", 0.9305, 0.0411, 0.8097], ["O", 0.8536, 0.9965, 0.9601], ["Si", 0.6225, 0.7546, 0.7594], ["O", 0.7532, 0.149, 0.5339], ["O", 0.3048, 0.5877, 0.8069], ["O", 0.9502, 0.7824, 0.9676], ["O", 0.5012, 0.66, 0.7577], ["O", 0.6876, 0.1429, 0.6099], ["O", 0.4922, 0.4594, 0.6083], ["Si", 0.1268, 0.4979, 0.6347], ["O", 0.3958, 0.6582, 0.8762], ["O", 0.0592, 0.5514, 0.5322], ["O", 0.9929, 0.2249, 0.9593], ["O", 0.9091, 0.7001, 0.8477], ["Be", 0.3948, 0.801, 0.8761], ["O", 0.6205, 0.1031, 0.4295], ["O", 0.9145, 0.198, 0.5945], ["Si", 0.0318, 0.7699, 0.8598], ["O", 0.5877, 0.2833, 0.8238], ["O", 0.8908, 0.3488, 0.6603], ["O", 0.3339, 0.0396, 0.6808], ["Si", 0.9181, 0.4729, 0.6869], ["O", 0.3962, 0.8355, 0.9761], ["Si", 0.3948, 0.1975, 0.9257], ["Si", 0.5136, 0.942, 0.8137], ["Be", 0.7786, 0.6972, 0.8332], ["Be", 0.9843, 0.3241, 0.9267], ["O", 0.7742, 0.612, 0.9391], ["Si", 0.6459, 0.1768, 0.7321], ["Si", 0.8156, 0.8188, 0.5874], ["O", 0.6057, 0.6814, 0.6435], ["O", 0.5936, 0.0424, 0.8394], ["Si", 0.5938, 0.1078, 0.6443], ["O", 0.2662, 0.5363, 0.6313], ["O", 0.5665, 0.7446, 0.9382], ["O", 0.8876, 0.8905, 0.4353], ["O", 0.3685, 0.3593, 0.4191], ["O", 0.6628, 0.7528, 0.7088], ["O", 0.1589, 0.0358, 0.7713], ["O", 0.0983, 0.3046, 0.5095], ["Si", 0.2639, 0.0931, 0.803], ["O", 0.0786, 0.425, 0.9254], ["O", 0.4931, 0.4985, 0.4618], ["Si", 0.9872, 0.2651, 0.6319], ["O", 0.7186, 0.3913, 0.9589], ["O", 0.1729, 0.2253, 0.4397], ["O", 0.4252, 0.6989, 0.5904], ["O", 0.5258, 0.9776, 0.6363], ["O", 0.3068, 0.2325, 0.7905], ["O", 0.4202, 0.495, 0.5383], ["O", 0.5165, 0.1627, 0.505], ["O", 0.6716, 0.2064, 0.8975], ["Si", 0.9022, 0.8777, 0.9337], ["Si", 0.0532, 0.6606, 0.5666], ["O", 0.8202, 0.7962, 0.6389], ["O", 0.4711, 0.9197, 0.4615], ["Si", 0.577, 0.1771, 0.8606], ["O", 0.7271, 0.7138, 0.7894], ["O", 0.8754, 0.3309, 0.8982], ["O", 0.5308, 0.5314, 0.8234], ["O", 0.1496, 0.6754, 0.866], ["O", 0.4196, 0.8107, 0.6819], ["O", 0.6676, 0.678, 0.8672], ["Be", 0.3887, 0.1797, 0.5263], ["Si", 0.3726, 0.8345, 0.4868], ["O", 0.887, 0.2591, 0.7809], ["Si", 0.3922, 0.9249, 0.6528], ["O", 0.263, 0.2635, 0.925], ["O", 0.8932, 0.4559, 0.7356], ["O", 0.0128, 0.4649, 0.4594], ["Be", 0.5298, 0.6693, 0.8537], ["O", 0.4837, 0.21, 0.6519], ["O", 0.2924, 0.4848, 0.9572], ["O", 0.9233, 0.0683, 0.7298]]}, "definitions": "The barrier for holes is the channel's valence edge less the insulator's, and that for electrons is the insulator's conduction edge less the channel's. By our own rule, the glass's valence edge passes over one filled level for every 20 anions, which in oxides usually puts it 0.2 to 0.7 eV under the highest, and with nitrogen can put it further. Its conduction edge passes over up to as many empty levels that are spread over fewer than ten atoms.", "run_times": ["r²SCAN and HSE06 on the channel's crystal in our DFT code (8 atoms): 26 s on 16 vCPUs (Intel Xeon).", "melt, quench and vibrations of the glass with PET-MAD, 6 runs (126 atoms): 2,245 to 2,468 s each on 4 vCPUs (AMD EPYC).", "r²SCAN relaxation of the glass in our DFT code, 6 runs (126 atoms): 110 to 371 s each on 16 vCPUs (AMD EPYC).", "levels of the glass in our DFT code, once with HSE06 and twice with dielectric-dependent PBE0, 6 runs (126 atoms): 200 to 376 s each on 16 vCPUs (AMD EPYC, Intel Xeon).", "melt and quench of the insulator on the channel with PET-MAD, 10 runs (230 atoms): 702 to 1,488 s each on 16 vCPUs (AMD EPYC, Intel Xeon).", "r²SCAN relaxation of the stack in our DFT code, 10 runs (230 atoms): 87 to 315 s each on 16 vCPUs (AMD EPYC, Intel Xeon)."]}